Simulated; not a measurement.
{"material": "amorphous Si₆₅H₃₅ at 1.953 g/cm³", "nominal_atomic_percent": {"H": 35.0, "Si": 65.0}, "how_its_cells_were_made": "Learned potentials (NEPs) cooled 6 melts of about 132 atoms (starting temperature 2100 to 2300 K) at 4.5 to 20 K/ps, at the stated density. Of several coolings of each, the amorphous one of lowest energy was annealed by the learned potential PET-MAD. The amorphous ones were 6 from NEP89. VASP, in r²SCAN+rVV10 without spin, then relaxed each glass's atoms at 0 K. Springs hindered gas molecules from forming while it was hot. The density is an input. So fast a quench leaves far more dangling bonds than a real film has, and the composition may really crystallise or unmix.", "caution": "Some of these results are doubtful; see the notes after them.", "cell": "Number 6 of 6. One cell's values scatter about the glass's.", "atoms_in_the_cell": {"H": 46, "Si": 86}, "structure": {"method": "A learned potential's quench, last relaxed in r²SCAN+rVV10 by our DFT code.", "cubic_cell_side_angstrom": 12.792, "positions_angstrom": {"H": [[4.66, 11.93, 0.94], [8.19, 1.55, 7.79], [3.44, 9.3, 11.24], [0.64, 9.03, 11.59], [6.84, 2.68, 9.5], [7.92, 5.25, 5.68], [12.72, 6.16, 6.62], [12.75, 6.07, 3.18], [2.83, 7.93, 9.92], [2.45, 10.28, 8.3], [11.55, 10.18, 6.57], [4.79, 9.08, 5.03], [5.75, 12.73, 9.71], [9.15, 4.03, 11.54], [8.92, 6.69, 7.38], [7.08, 10.91, 7.16], [7.19, 6.73, 8.83], [8.27, 1.9, 11.16], [2.71, 10.86, 6.04], [7.88, 10.06, 5.27], [2.63, 12.03, 10.28], [4.28, 9.77, 9.22], [1.62, 7.36, 5.79], [9.31, 2.2, 5.83], [10.46, 2.68, 7.76], [8.76, 5.91, 10.28], [6.37, 10.74, 3.78], [1.34, 5.07, 8.02], [2.12, 1.87, 10.31], [1.94, 8.04, 7.74], [6.03, 6.47, 6.49], [7.95, 8.71, 11.06], [10.17, 5.4, 12.74], [2.88, 2.44, 8.0], [10.12, 10.18, 4.42], [4.83, 0.63, 11.53], [3.08, 4.63, 6.92], [4.7, 4.58, 8.17], [11.22, 4.65, 8.24], [11.9, 4.81, 4.96], [6.28, 2.69, 7.05], [4.17, 11.52, 11.7], [4.97, 12.28, 7.04], [9.32, 7.91, 4.85], [7.22, 8.76, 4.38], [4.71, 8.77, 7.06]], "Si": [[9.88, 5.6, 2.95], [10.25, 11.78, 11.45], [1.38, 6.34, 2.8], [10.85, 9.85, 10.38], [4.74, 2.07, 11.89], [1.66, 7.72, 0.9], [3.02, 6.04, 12.74], [11.19, 5.45, 1.04], [6.92, 7.51, 3.65], [5.19, 4.11, 4.61], [11.39, 8.76, 2.61], [1.58, 0.84, 3.63], [12.16, 7.54, 0.69], [9.01, 3.43, 3.05], [9.51, 9.65, 8.48], [11.8, 7.31, 6.42], [12.42, 12.37, 4.11], [10.49, 0.64, 9.8], [0.18, 10.09, 3.9], [11.03, 1.81, 12.44], [7.19, 10.2, 8.48], [1.68, 10.73, 7.11], [2.47, 10.29, 3.36], [5.23, 8.94, 8.45], [3.09, 4.62, 5.44], [11.15, 2.48, 2.97], [10.86, 2.18, 6.42], [5.1, 5.9, 1.03], [3.9, 10.21, 12.33], [2.53, 1.59, 6.83], [3.49, 12.36, 4.0], [1.23, 11.83, 10.77], [1.54, 7.91, 9.17], [12.77, 9.42, 6.14], [0.85, 0.11, 7.45], [5.13, 7.86, 2.24], [2.52, 6.78, 4.76], [8.02, 11.94, 12.0], [1.42, 2.75, 0.62], [3.84, 8.54, 4.02], [8.69, 12.71, 3.69], [9.86, 11.57, 7.17], [5.77, 9.22, 0.42], [4.6, 4.06, 2.36], [0.4, 9.67, 10.25], [12.03, 3.32, 1.03], [0.0, 0.57, 9.54], [5.42, 2.18, 1.33], [0.98, 11.92, 0.31], [7.79, 4.15, 12.13], [8.4, 7.04, 1.98], [6.0, 2.18, 5.67], [6.61, 5.84, 5.27], [10.12, 6.5, 10.24], [6.75, 7.93, 11.52], [5.91, 7.05, 9.54], [2.24, 0.77, 1.4], [4.43, 0.41, 5.99], [7.69, 2.74, 1.21], [6.79, 11.77, 2.77], [4.76, 0.09, 2.09], [4.81, 5.03, 9.59], [0.98, 5.64, 9.35], [10.05, 7.43, 8.02], [9.05, 10.94, 5.13], [7.25, 6.21, 0.15], [7.07, 12.06, 9.85], [6.17, 3.41, 10.61], [10.51, 8.18, 11.94], [11.77, 2.5, 10.36], [2.76, 4.98, 10.68], [8.7, 1.33, 12.48], [2.15, 10.05, 1.07], [8.16, 1.96, 4.66], [10.77, 0.2, 2.64], [2.57, 2.8, 11.39], [7.61, 10.52, 0.99], [8.65, 0.31, 8.46], [11.62, 4.77, 9.68], [11.65, 0.01, 6.28], [2.41, 4.54, 1.7], [10.61, 7.31, 4.37], [12.15, 3.35, 4.93], [11.52, 12.48, 0.47], [1.64, 2.78, 5.0], [9.43, 8.98, 1.18]]}}, "density": {"method": "It's an input.", "g_per_cm3": 1.95}, "pressure": {"method": "The static pressure at that density, in r²SCAN+rVV10 by our DFT code.", "known_error": "It was within 1.5 GPa of VASP's in 19 films. It depends on the quench, and isn't a prediction of a deposited film's stress.", "gpa": 2.6}, "thermal_conductivity": {"method": "Calculated by the harmonic theory of Allen and Feldman, in r²SCAN+rVV10 without spin, by our plane-wave PAW DFT code. That relaxed the cell's atoms again at its volume, to 0.003 eV/Å, and found its force constants by perturbation theory, at 500 eV and the k-point (¼, ¼, ¼). They were interpolated to 4×4×4 wavevectors. The long-ranged forces of the Born charges are left out in this cell, where the filled and empty levels at that k-point, which may be a defect's, lie within 0.5 eV, and the levels there are smeared by 0.05 eV. A mode's diffusivity sums its couplings to the others by the heat flux, and we gave that sum's delta function a Gaussian's standard deviation of 1.1 meV, which is four spacings of the lower half of the modes. The modes have Bose–Einstein statistics, and the structure is frozen at every temperature. Anharmonicity, the long free paths of sound waves, any electrons' heat and a film's interfaces are left out.", "known_error": "It failed its check, and can read far too low. For 17 films of silicon nitride, silicon and carbon at room temperature, it gave a median 0.7 of the measured value, and 0.4 to 1.0 for eight in ten. It told them apart no better than one constant does. Hydrogenated silicon came out at a third of the measured value, and a bulk diamond-like carbon at under a tenth. Three carbon films read 0.8 to 1.5 at room temperature, and 0.4 to 0.9 at 100 K.", "at_300_k_w_per_m_k": 0.495, "along_x_y_and_z_at_300_k_w_per_m_k": [0.508, 0.567, 0.408], "by_temperature_w_per_m_k": {"100 K": 0.303, "150 K": 0.386, "200 K": 0.438, "250 K": 0.472, "300 K": 0.495, "400 K": 0.521, "500 K": 0.535, "600 K": 0.543}}, "notes_on_the_results": {"caution": ["Some or all of this glass's cells have partly unmixed, into domains about as wide as a cell. So the values can depend on the cell's size, and needn't be a uniform glass's."]}, "run_times": ["r²SCAN+rVV10 relaxation, perturbation theory and Allen–Feldman sums in our DFT code (132 atoms): 1,348 s on 16 vCPUs (AMD EPYC)."]}